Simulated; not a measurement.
{"formula": "MgPuBr6", "space_group": "P-31m", "property": "orbital make-up of the electronic states", "method": {"name": "r²SCAN+rVV10, with Löwdin's projections of the states", "program": "our DFT code", "known_error": "In our tests on 61 crystals, our DFT code and VASP agreed within 0.05 eV on a centre and 1 point on a share nine times in ten, but another choice of orbitals often changes a share by 10 to 60% of itself, and typically moves a centre by 0.1 eV, or by 0.3 for an early metal's d and 0.7 for a metal's p."}, "notes": ["Our DFT code projects the states on free atoms' orbitals, made orthogonal by Löwdin's method, and our own script averages over energy, so counts and shares are approximate.", "A shell's centre is the mean energy of the middle 80% of its filled states, over all its element's atoms, and its marks are the means around their 10% and 90% points. Its count includes its share of the bonds, so a formally empty shell has one too.", "Energies are from the valence-band top, and states are counted down to −12 eV, or −17 for Pu 6d and Br 4p. A shell may have gaps between its marks, so its centre is a mean and needn't be a level. Weight in a distant band can pull a mark far out, and the centre too.", "In reality the 5f states of Pu are much changed by spin–orbit coupling and by correlation, which are left out, so their figures are only a rough guide.", "The shares of the highest filled and the lowest empty state are means over any states that are degenerate with them. Those within 0.3 eV can differ, since a flatter band nearby can outweigh that state.", "The rest of the states lies in shells that aren't named, such as most elements' outer s, or in no orbital, as between the atoms. Most metals' empty p shells aren't projected on, so their neighbours' counts and shares take in part of that weight.", "The d shell of Pu is wide enough to take in part of the neighbours' states, so its weight in the filled states can be too high.", "These states are calculated without spin–orbit coupling, which would split Br 4p.", "The remaining notes are on the crystal's structure and ground state.", "A partly filled 5f shell has several states in r²SCAN, and a calculation can end in one that is up to 0.1 eV per atom above the lowest, with another gap and another ranking of the magnetic orders.", "r²SCAN puts the filled 5f levels of plutonium too high and the empty ones too low, so the real gap may be much wider than r²SCAN's, as it was by 1.5 to 2 eV in our tests of three dioxides.", "r²SCAN+rVV10 can choose the wrong magnetic order, or give one to a crystal that really has none."], "caution": "The crystal's structure or ground state is in some doubt; see the notes after the results.", "structure": {"cell": {"a": 6.624, "c": 6.872}, "sites": [["Mg", "1a", 0, 0, 0], ["Pu", "1b", 0, 0, 0.5], ["Br", "6k", 0.3182, 0, 0.2397]], "relaxed_in": "r²SCAN+rVV10", "starting_structure": "a calculated one from the Alexandria database"}, "values": {"filled_shells": {"Pu 6d": {"electrons_per_atom": 2.3, "centre_eV": null, "lower_mark_eV": null, "upper_mark_eV": -1.4}, "Pu 5f": {"electrons_per_atom": 5.0, "centre_eV": -1.21, "lower_mark_eV": -1.9, "upper_mark_eV": -0.3}, "Br 4p": {"electrons_per_atom": 5.3, "centre_eV": -1.52, "lower_mark_eV": -2.8, "upper_mark_eV": -0.4}}, "shares_within_0.3_eV_of_the_valence_band_top_percent": {"Br 4p": 81, "Pu 5f": 18, "the rest": 1}, "shares_within_0.3_eV_of_the_conduction_band_bottom_percent": {"Pu 5f": 93, "Br 4p": 7, "the rest": 1}, "shares_of_the_highest_filled_state_percent": {"Br 4p": 100}, "shares_of_the_lowest_empty_state_percent": {"Pu 5f": 96, "Br 4p": 4, "the rest": 1}}, "ground_state": {"method": "r²SCAN+rVV10", "program": "our DFT code", "energy_above_hull_meV_per_atom": 48, "magnetic_order": "antiferromagnetic", "kind_of_order_is_decided_in_this_method": false}, "notes_on_the_results": {"notes": ["Part of Pu 6d lies far down, among the s bands, which pull its lower mark down to −13.8 eV, and can pull its centre too, which comes out at −4.59 eV, so neither is given as a value.", "The remaining notes are on the crystal's structure and ground state.", "The crystal's relaxation began in space group C2/m with 8 atoms in the primitive cell, and ended within 0.03 Å of the higher symmetry of space group P-31m.", "The ground state's moments on plutonium are the spins alone, without the orbital moments that spin–orbit coupling brings. The real moments on plutonium, and their order, may be quite different, or they may vanish.", "The magnetic order is undecided, since the states that were compared may fill their orbitals differently."]}, "run_times": {"this_property": ["Our DFT code, r²SCAN+rVV10 single point with density of states (16 atoms, 75 k-points, 360-point k-mesh for the density of states, spin-polarised): 5.4 min on 16 vCPUs (Intel Xeon)."]}}